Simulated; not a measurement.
{"formula": "FeZn", "space_group": "I4/mmm", "property": "magnetic ground state among collinear orders", "method": {"name": "r²SCAN", "program": "dft", "known_error": "On metals of V to Ni other than oxides and halides in our tests, it told rightly whether a magnet has a net moment or is an antiferromagnet in 82 of 96, made strong magnets' net moments 14% too large on average, and gave moments to 13 of 22 that have no magnetic order. Its competing phases and elements may have used any of our builds. Put on one zero, their energies agreed within 0.13 meV per atom in nine of ten, but about one magnetic run in fifty ended in another state."}, "notes": ["The moments are spins alone, and a site's is that within a sphere whose radius is about 0.4 of its atom's shortest bond.", "A label such as Fe1 counts that element's sites, in the structure's order.", "Moments that are too large can reverse the polarisation's sign, as they do in iron.", "r²SCAN puts the magnetic metals Cr, Fe and Co too low in energy beside many of their compounds, so one that has been made can seem unstable, most of all where that element is among its competing phases.", "In our tests r²SCAN made most magnetic metals' net moments too large, a few by over half. A weak moment can be several times too large, and even a large one may not be real."], "caution": "Some of these results are doubtful; see the notes after them.", "structure": {"cell": {"a": 3.998, "c": 12.6}, "sites": [["Fe", "4d", 0, 0.5, 0.25], ["Fe", "4e", 0, 0, 0.1346], ["Zn", "4c", 0, 0.5, 0], ["Zn", "4e", 0, 0, 0.3689]], "relaxed_in": "r²SCAN", "starting_structure": "a calculated one from the Open Quantum Materials Database"}, "values": {"magnetic_order": "ferromagnetic", "kind_of_order_is_decided_in_this_method": true, "net_moment_μB_per_formula_unit": 2.49, "magnetisation_T": 1.15, "site_moments_μB": {"Fe1": 2.72, "Fe2": 2.6, "Zn1": -0.05, "Zn2": -0.05}, "spin_polarisation_at_fermi_level_percent": -2, "list_of_orders": [{"order": "parallel spins", "energy_meV_per_magnetic_atom": 0}, {"order": "spins opposed in none of the Fe1–Fe2 pairs at 2.47 Å, all of the Fe2–Fe2 pairs at 3.46 Å and all of the Fe1–Fe1 pairs at 6.42 Å", "energy_meV_per_magnetic_atom": 31}, {"order": "spins opposed in 1/4 of the Fe1–Fe2 pairs at 2.47 Å, none of the Fe2–Fe2 pairs at 3.46 Å and none of the Fe1–Fe1 pairs at 6.42 Å", "energy_meV_per_magnetic_atom": 143}, {"order": "spins opposed in all of the Fe1–Fe2 pairs at 2.47 Å, none of the Fe2–Fe2 pairs at 3.46 Å and none of the Fe1–Fe1 pairs at 6.42 Å", "energy_meV_per_magnetic_atom": 419}]}, "ground_state": {"method": "r²SCAN", "program": "dft", "energy_above_hull_meV_per_atom": 18}, "notes_on_the_results": {"notes": ["By their coarse meshes of k-points, the list's energies can be several meV off.", "The polarisation is averaged over about 0.1 eV, and is negative since it favours the minority spin.", "The crystal's relaxation began in space group Pmmn with 16 atoms in the primitive cell, and ended within 0.03 Å of the higher symmetry of space group I4/mmm.", "Another structure of this formula, one from the Materials Project in space group P4/mmm, lies 9 meV per atom below the crystal.", "This is the lowest state found from 32 collinear starts. The list's distances and energies, per Fe, are from rougher runs with fewer k-points, on the structure to which parallel spins first relaxed. With the two compared states relaxed and with the full k-points, the best other state lies 16.4 meV per Fe higher. The list leaves out further states, from +143 up.", "The best other state, which lay at +31 meV per Fe in the rougher runs, has relaxed into a structure that differs from the ground state's by a strain of up to 6.1%. A start with parallel spins that is relaxed from there reaches no clearly lower form."]}}